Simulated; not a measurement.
{"formula": "Rb4U3PuO12", "space_group": "C2/m", "property": "magnetic ground state among collinear orders", "method": {"name": "r²SCAN+U (U = 1 eV on uranium and 1 eV on Pu)", "program": "dft", "known_error": "Our tests don't give its error for the magnetic order of a compound of Np or Pu, and it can choose the wrong order, or give one to a crystal that really has none."}, "notes": ["The moments are spins alone, and a site's is that within a sphere whose radius is about 0.4 of its atom's shortest bond.", "A label such as U2 counts that element's sites, in the structure's order.", "The values with spin–orbit coupling rest on a further run, with no atom moved and the spins started along c. All the others leave it out. A small change in an actinide's spin doesn't show that the coupling matters little.", "The moments on uranium and plutonium are the spins alone, without the orbital moment, which opposes the spin and is usually as large or larger. The real moments on uranium and plutonium, and their order, may be quite different, or they may vanish.", "In our tests on UO₂, CeO₂ and CeF₃, the gap in r²SCAN+U was about 1 to 3 eV too narrow (against the measured gaps in Chen and Kaltsoyannis, J. Phys. Chem. C 126, 11426, 2022; Lukens et al., Chemical Science, 2023; and Itoh et al., Journal of Luminescence, 2009).", "With spin–orbit coupling a gap in r²SCAN+U is usually too narrow, so it needn't be nearer the real one than the gap without.", "With a U, an order of the f orbitals can distort a crystal far more than it really does."], "caution": "Some of these results are doubtful; see the notes after them.", "structure": {"cell": {"a": 8.684, "b": 12.26, "c": 7.511, "beta": 125.1}, "sites": [["Rb", "2a", 0, 0, 0], ["Rb", "2b", 0, 0.5, 0], ["Rb", "4f", 0.25, 0.25, 0.5], ["U", "2c", 0, 0, 0.5], ["U", "4e", 0.25, 0.25, 0], ["Pu", "2d", 0, 0.5, 0.5], ["O", "4g", 0, 0.2505, 0], ["O", "4i", 0.2358, 0, 0.4969], ["O", "8j", 0.1219, 0.1218, 0.7426], ["O", "8j", 0.1312, 0.3721, 0.7591]], "relaxed_in": "r²SCAN+U (U = 1 eV on uranium and 1 eV on Pu)", "starting_structure": "a calculated one from the Alexandria database"}, "values": {"magnetic_order": "antiferromagnetic", "kind_of_order_is_decided_in_this_method": true, "net_moment_μB_per_formula_unit": 0.0, "site_moments_μB": {"U2": [0.9, -0.9], "Pu": [3.59, -3.59]}, "with_spin_orbit": {"sizes_of_spin_moments_μB": {"U": {"from": 0.0, "to": 0.83}, "Pu": 3.4}}, "without_it_on_the_same_k_points": {"sizes_of_spin_moments_μB": {"U": {"from": 0.0, "to": 0.9}, "Pu": 3.59}}, "list_of_orders": [{"order": "the ground state's order (spins opposed in all of the Pu–U2 pairs at 4.34 Å, all of the U2–U2 pairs at 4.34 Å and none of the Pu–U2 pairs at 6.13 Å)", "energy_meV_per_magnetic_atom": -5.6}, {"order": "spins opposed in half of the Pu–U2 pairs at 4.34 Å, all of the U2–U2 pairs at 4.34 Å and half of the Pu–U2 pairs at 6.13 Å", "energy_meV_per_magnetic_atom": -4.1}, {"order": "spins opposed in 3/4 of the Pu–U2 pairs at 4.34 Å, half of the U2–U2 pairs at 4.34 Å and 3/4 of the Pu–U2 pairs at 6.13 Å", "energy_meV_per_magnetic_atom": -3.1}, {"order": "parallel spins", "energy_meV_per_magnetic_atom": 0}]}, "ground_state": {"method": "r²SCAN+U", "program": "dft", "energy_above_hull_meV_per_atom": 29}, "notes_on_the_results": {"notes": ["By their coarse meshes of k-points, the list's energies can be several meV off.", "The crystal's structure is within 0.1 Å of space group I4/mmm.", "The crystal's relaxation began in space group Im-3m with 20 atoms in the primitive cell, and didn't keep that symmetry.", "Spins are opposed in all of the Pu–U2 pairs at 4.34 Å and in all of the U2–U2 pairs at 4.34 Å. The pairs that O bridges at over 140° are Pu–O–U at 4.34 Å (179°), all opposed; and U–O–U at 4.34 Å (180°), all opposed.", "This is the lowest state found from ten collinear starts. The list's distances and energies, per magnetic atom, are from rougher runs with fewer k-points, on the structure relaxed from parallel spins. With the two compared states relaxed and with the full k-points, this state lies 6.1 meV per magnetic atom below parallel spins. The list leaves out further states, from −3.1 up. The atoms that count as magnetic here are 2/3 of the U and all of the Pu.", "The electrons with a U may settle in several states, and this is the lowest that a search found in this cell. The orbitals with a U have less symmetry than the starting structure, and the atoms were free to follow. A run that starts from free atoms' orbitals, with high parallel spins, ends instead in a metal. That lies 16 meV per atom above the lowest state that a search of the orbitals finds, with both on a starting guess that a learned potential had relaxed and DFT hadn't.", "The ground state's band edges weren't searched for again with spin–orbit coupling, so its gap with that may be too wide."]}}